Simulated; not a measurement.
{"material": "amorphous SiO₂/largely crystalline HfO₂ with an oxide layer of 75% Tb and 25% P", "family": "dipole layers between amorphous silica and largely crystalline hafnia", "design": {"dopant": "Tb", "codopant": "P", "share": 25}, "added_cations_1e14_per_cm2": {"P": 1.81, "Tb": 5.44}, "method": "Learned potentials made this structure. NEP89 quenched the two films, and PET-MAD relaxed them, and then, with every mass set to 25 u, melted the middle of the stack at 5000 K, held it at 3200 K for 4.5 ps, cooled it to 1400 K in 9 ps and then to 100 K, and relaxed it. r²SCAN in our DFT code at 500 eV (PAW, Γ point, dipole correction) then relaxed it for up to 12 steps, towards 0.12 eV/Å. Atoms tagged 0 stayed where the potentials put them, and those tagged 2 moved as one body. The undoped stacks' and crystalline oxides' values were calculated beforehand in our DFT code, with the same PAW files. A threshold shift is the vacuum step of a blank, which is the same stack with a layer of HfO₂, less this stack's. The learned potential is poor for open 4f shells, so it melted Y in place of Tb, and only the DFT relaxation tells the two apart. There Tb is trivalent, with its 4f electrons held in the core, so their levels are left out of the gap. In trials with P alone, no chain of bonds joined the silica to the hafnia in 3 of 16 cells. The shift of such a cell is that of two separate faces with the oxide between them, and not of a bonded gate stack.", "check_against_measurements": "This method missed its check: for six elements, differences between mean shifts were 0.32 V off, where 0.25 was allowed and predicting no change gives 0.44. That supports a large change's direction, and not its size. The other quantities are unchecked. No measured shift was compared for P. No measured shift was compared for Tb.", "limits": "There is no silicon channel, gate metal or fixed charge, and the layer was put at the interface by hand. The potentials have no explicit long-range electrostatics. PET-MAD's energies favour large dipoles more than r²SCAN's do, so it probably exaggerates differences between layers. The slab's free faces can set its gap. The melt's height is fixed by an assumed volume for each oxide, which the added thickness mostly repeats.", "note": "This is one small glass. Its step scatters from glass to glass by 0.6 to 1.2 V, depending on the layer, so only the mean of many is a prediction. A state's shares are as our DFT code divides it among the atoms, and another division would give other shares.", "caution": "Some of these results are doubtful; see the notes after them.", "zero_of_the_shifts": "The blank only adds HfO₂ to HfO₂, which should shift nothing, yet its vacuum step lies 0.26 ± 0.05 V from that of the stack with no layer, for an unknown cause. So the zero of these shifts is unsure by about that much, and those from the blank were mostly more negative than the measured ones.", "threshold_shift_of_all_cells_V": {"mean": -0.314, "standard_error": 0.079, "cells": 126, "mean_from_the_stack_with_no_layer": -0.048}, "r2SCAN": {"vacuum_step_hafnia_less_silica_eV": -1.085, "slab_gap_eV": 4.219, "highest_filled_state_shares": {"O": 0.94, "Si": 0.02, "Hf": 0.01, "Tb": 0.03, "P": 0.0}, "lowest_empty_state_shares": {"O": 0.39, "Si": 0.0, "Hf": 0.6, "Tb": 0.0, "P": 0.0}, "threshold_shift_V": -0.465, "largest_force_left_eV_per_angstrom": 0.093, "dopants": {"P": {"effective_coordination_number": 3.96, "oxygen_bond_angstrom": 1.543, "share_of_its_oxygens_on_Si": 0.0, "share_of_its_oxygens_on_Hf": 0.38}, "Tb": {"effective_coordination_number": 4.79, "oxygen_bond_angstrom": 2.24, "share_of_its_oxygens_on_Si": 0.38, "share_of_its_oxygens_on_Hf": 0.5}}, "Si_O_Si_bridges": 43, "oxygens_on_one_Si": 10, "O_O_bonds": 0}, "structure_from_the_learned_potentials": {"cell_angstrom": [10.5, 10.5, 30.0], "elements": "O O Si O O O O O O O Si O O O Si Si O O Si Si O O Si Si O O Si O Si Si O Si Si Si Si Si O Si Si O Si O Si O O O O O Si O O O O O O Si O O O O O O O Si O O Si O O O O O Hf O O Hf O O O O O Hf Hf Hf O Hf O O O O Hf O O O Hf O O Hf Hf O O O O O O O Hf O O O Hf Hf Hf O O O O O O O O Hf O O O Hf Hf Hf O Hf O Hf O O Hf O O O O Hf Hf Hf O O Tb O P O O O Tb O O O O O Tb Tb Tb O O P Tb O O O", "tags": "0101110100101101000010010111110001110000000001010000111101111101111110002112122122111122222122111122112112122111211221212211211212222112112212211111111111111111111111", "positions_angstrom": [[8.918, 8.432, 8.59], [3.205, 0.517, 12.17], [9.775, 1.052, 7.356], [8.031, 10.15, 10.29], [10.368, 8.721, 10.738], [5.537, 10.113, 11.006], [4.837, 8.443, 8.188], [0.91, 4.884, 13.615], [6.283, 1.078, 8.804], [0.777, 1.049, 6.769], [8.723, 6.723, 12.208], [5.702, 6.305, 5.759], [0.602, 0.692, 11.382], [4.722, 6.397, 10.153], [7.134, 6.383, 6.632], [0.591, 8.19, 12.093], [3.78, 4.45, 5.504], [2.109, 9.531, 5.644], [1.842, 8.138, 6.485], [5.511, 2.351, 8.158], [9.889, 7.569, 13.021], [2.535, 3.349, 7.458], [4.111, 5.93, 6.155], [9.003, 4.147, 10.755], [6.579, 3.515, 7.935], [1.263, 1.345, 13.845], [0.285, 1.684, 10.181], [7.76, 6.346, 13.435], [1.628, 0.43, 12.61], [8.84, 8.752, 10.158], [4.159, 5.885, 7.779], [8.142, 3.76, 7.657], [2.794, 3.078, 9.027], [2.559, 3.601, 17.026], [4.044, 5.088, 10.919], [1.995, 5.915, 13.065], [8.94, 2.442, 7.056], [2.239, 0.499, 6.342], [9.228, 8.556, 6.999], [8.087, 7.658, 6.23], [5.133, 6.892, 8.622], [8.111, 5.044, 6.632], [3.501, 2.99, 6.193], [4.367, 2.756, 9.227], [4.866, 2.257, 6.684], [7.769, 3.944, 11.791], [2.849, 6.98, 5.836], [9.486, 5.596, 11.295], [3.508, 9.333, 8.517], [3.264, 0.193, 7.623], [6.653, 6.576, 8.174], [2.259, 8.384, 8.054], [8.022, 7.689, 11.088], [3.473, 5.344, 12.49], [1.665, 4.974, 17.138], [4.042, 9.756, 11.513], [0.204, 7.961, 6.542], [2.831, 4.417, 10.044], [6.817, 1.77, 11.197], [5.907, 2.707, 13.444], [4.15, 8.586, 12.575], [8.276, 1.944, 15.244], [8.663, 4.085, 9.168], [6.66, 0.482, 10.273], [3.28, 9.514, 10.087], [1.597, 6.945, 11.849], [6.394, 3.112, 11.952], [1.726, 2.047, 9.552], [3.104, 3.177, 18.527], [9.102, 10.183, 6.747], [2.8, 1.732, 5.411], [9.939, 0.973, 8.976], [10.352, 8.107, 24.162], [3.434, 0.198, 18.858], [8.66, 10.076, 20.745], [6.851, 2.859, 24.165], [1.788, 2.843, 20.62], [1.604, 4.152, 24.536], [3.352, 1.384, 22.775], [6.334, 10.216, 18.708], [10.35, 9.359, 22.579], [3.352, 2.858, 24.163], [4.663, 10.051, 17.326], [0.015, 9.285, 20.355], [10.383, 2.06, 19.143], [6.822, 4.259, 20.55], [8.602, 1.714, 24.589], [3.352, 6.635, 22.777], [6.853, 6.634, 22.776], [8.6, 9.402, 24.537], [8.602, 5.522, 23.064], [8.182, 2.817, 20.263], [10.352, 6.636, 22.773], [1.6, 1.712, 24.587], [1.757, 1.565, 19.066], [7.235, 7.656, 19.471], [5.128, 0.067, 21.039], [10.132, 3.621, 20.367], [3.352, 8.108, 24.164], [5.101, 1.712, 24.588], [2.583, 9.38, 16.703], [3.673, 3.773, 15.892], [10.351, 1.385, 22.776], [1.61, 5.354, 20.834], [7.237, 9.12, 14.914], [5.102, 6.962, 24.589], [5.244, 6.759, 19.011], [6.851, 9.358, 22.58], [10.351, 4.109, 22.582], [7.144, 4.288, 15.409], [7.304, 7.23, 15.169], [6.725, 9.333, 20.434], [6.853, 8.107, 24.164], [10.22, 5.038, 18.898], [8.601, 6.657, 16.701], [5.097, 4.153, 24.537], [8.598, 4.154, 24.539], [1.586, 0.108, 20.875], [6.852, 1.385, 22.777], [10.016, 7.543, 19.565], [8.604, 6.962, 24.589], [5.102, 0.272, 23.064], [5.743, 1.267, 16.779], [4.629, 10.053, 15.31], [3.351, 4.108, 22.579], [1.4, 6.369, 19.094], [3.452, 4.129, 20.355], [1.6, 0.272, 23.061], [1.946, 8.104, 20.074], [5.101, 5.522, 23.064], [5.101, 9.402, 24.537], [8.6, 0.273, 23.064], [6.851, 4.107, 22.581], [0.193, 9.85, 16.05], [3.4, 9.488, 20.506], [1.6, 9.403, 24.535], [5.3, 3.019, 19.977], [8.588, 5.33, 20.888], [3.352, 9.357, 22.58], [10.352, 2.858, 24.165], [8.576, 6.323, 18.731], [1.601, 5.522, 23.064], [1.6, 6.962, 24.589], [5.088, 5.411, 20.966], [3.86, 8.198, 14.628], [1.349, 9.339, 12.936], [8.229, 3.359, 15.957], [5.412, 6.632, 15.026], [1.631, 2.216, 16.919], [0.749, 9.942, 18.442], [0.096, 1.545, 15.519], [3.429, 5.796, 19.011], [9.678, 3.863, 15.71], [0.897, 7.652, 17.235], [4.893, 8.129, 20.396], [8.027, 3.104, 17.44], [0.395, 5.802, 15.571], [6.371, 0.695, 14.785], [6.696, 1.851, 18.644], [6.731, 5.31, 18.761], [10.116, 2.983, 10.871], [1.105, 9.193, 17.078], [5.088, 4.498, 14.554], [5.26, 4.079, 11.311], [2.236, 6.759, 14.465], [4.975, 8.047, 17.527]]}, "structure_after_r2SCAN": {"cell_angstrom": [10.5, 10.5, 30.0], "elements": "O O Si O O O O O O O Si O O O Si Si O O Si Si O O Si Si O O Si O Si Si O Si Si Si Si Si O Si Si O Si O Si O O O O O Si O O O O O O Si O O O O O O O Si O O Si O O O O O Hf O O Hf O O O O O Hf Hf Hf O Hf O O O O Hf O O O Hf O O Hf Hf O O O O O O O Hf O O O Hf Hf Hf O O O O O O O O Hf O O O Hf Hf Hf O Hf O Hf O O Hf O O O O Hf Hf Hf O O Tb O P O O O Tb O O O O O Tb Tb Tb O O P Tb O O O", "tags": "0101110100101101000010010111110001110000000001010000111101111101111110002112122122111122222122111122112112122111211221212211211212222112112212211111111111111111111111", "positions_angstrom": [[8.918, 8.432, 8.59], [3.236, 0.596, 12.074], [9.775, 1.052, 7.356], [8.042, 10.197, 10.284], [10.387, 8.82, 10.701], [5.583, 10.274, 11.116], [4.837, 8.443, 8.188], [0.898, 5.038, 13.451], [6.283, 1.078, 8.804], [0.777, 1.049, 6.769], [8.807, 6.779, 12.128], [5.702, 6.305, 5.759], [0.59, 0.717, 11.358], [4.695, 6.474, 10.14], [7.134, 6.383, 6.632], [0.657, 8.302, 12.03], [3.78, 4.45, 5.504], [2.109, 9.531, 5.644], [1.842, 8.138, 6.485], [5.511, 2.351, 8.158], [9.977, 7.621, 12.968], [2.535, 3.349, 7.458], [4.111, 5.93, 6.155], [9.054, 4.207, 10.732], [6.579, 3.515, 7.935], [1.396, 1.587, 13.678], [0.278, 1.71, 10.167], [7.834, 6.414, 13.337], [1.679, 0.532, 12.545], [8.863, 8.816, 10.138], [4.159, 5.885, 7.779], [8.142, 3.76, 7.657], [2.794, 3.078, 9.027], [2.406, 4.11, 16.722], [4.036, 5.144, 10.847], [2.008, 6.053, 12.934], [8.94, 2.442, 7.056], [2.239, 0.499, 6.342], [9.228, 8.556, 6.999], [8.087, 7.658, 6.23], [5.133, 6.892, 8.622], [8.111, 5.044, 6.632], [3.501, 2.99, 6.193], [4.367, 2.756, 9.227], [4.866, 2.257, 6.684], [7.819, 4.072, 11.775], [2.849, 6.98, 5.836], [9.567, 5.668, 11.2], [3.508, 9.333, 8.517], [3.264, 0.193, 7.623], [6.653, 6.576, 8.174], [2.259, 8.384, 8.054], [8.062, 7.744, 11.054], [3.473, 5.419, 12.398], [1.539, 5.485, 16.816], [4.081, 9.805, 11.519], [0.204, 7.961, 6.542], [2.828, 4.442, 9.999], [6.953, 1.91, 11.086], [5.881, 2.829, 13.277], [4.161, 8.625, 12.557], [8.224, 2.253, 14.966], [8.663, 4.085, 9.168], [6.693, 0.555, 10.282], [3.355, 9.529, 10.082], [1.649, 7.072, 11.689], [6.444, 3.232, 11.832], [1.72, 2.059, 9.538], [2.989, 3.72, 18.205], [9.102, 10.183, 6.747], [2.8, 1.732, 5.411], [9.939, 0.973, 8.976], [10.255, 8.724, 23.757], [3.313, 0.768, 18.475], [8.535, 10.626, 20.316], [6.754, 3.476, 23.76], [1.638, 3.451, 20.268], [1.507, 4.769, 24.132], [3.254, 2.001, 22.37], [6.206, 10.651, 18.292], [10.253, 9.975, 22.174], [3.255, 3.475, 23.758], [4.521, 10.578, 16.947], [-0.1, 9.864, 19.948], [10.243, 2.506, 18.879], [6.69, 4.801, 20.151], [8.505, 2.33, 24.184], [3.254, 7.252, 22.372], [6.756, 7.251, 22.372], [8.503, 10.019, 24.132], [8.505, 6.138, 22.659], [8.045, 3.353, 19.952], [10.256, 7.253, 22.368], [1.504, 2.328, 24.182], [1.637, 2.114, 18.753], [7.107, 8.164, 19.078], [5.054, 0.648, 20.617], [10.004, 4.116, 20.017], [3.255, 8.725, 23.759], [5.004, 2.329, 24.183], [2.444, 9.869, 16.346], [3.513, 4.173, 15.589], [10.254, 2.002, 22.371], [1.563, 5.983, 20.484], [7.161, 9.311, 14.58], [5.005, 7.579, 24.184], [5.149, 7.287, 18.591], [6.754, 9.974, 22.175], [10.254, 4.726, 22.177], [7.026, 4.551, 15.196], [7.236, 7.449, 14.929], [6.616, 9.842, 20.042], [6.756, 8.724, 23.759], [10.149, 5.541, 18.579], [8.584, 7.019, 16.406], [5.0, 4.769, 24.132], [8.501, 4.771, 24.134], [1.491, 0.69, 20.486], [6.755, 2.002, 22.372], [9.909, 8.098, 19.221], [8.507, 7.578, 24.184], [5.004, 0.888, 22.659], [5.632, 1.724, 16.408], [4.533, 10.438, 14.964], [3.254, 4.725, 22.174], [1.303, 6.928, 18.727], [3.333, 4.722, 19.989], [1.503, 0.889, 22.656], [1.843, 8.69, 19.674], [5.004, 6.139, 22.659], [5.004, 10.019, 24.132], [8.503, 0.89, 22.659], [6.754, 4.724, 22.176], [0.037, 10.286, 15.676], [3.3, 10.053, 20.111], [1.503, 10.019, 24.13], [5.146, 3.581, 19.662], [8.449, 5.911, 20.484], [3.255, 9.973, 22.174], [10.255, 3.475, 23.76], [8.498, 6.819, 18.453], [1.504, 6.139, 22.659], [1.503, 7.578, 24.184], [4.998, 6.015, 20.56], [3.822, 8.396, 14.678], [1.378, 9.45, 12.909], [8.141, 3.653, 15.696], [5.371, 6.81, 14.846], [1.468, 2.737, 16.65], [0.612, 10.47, 18.046], [0.041, 1.99, 15.185], [3.327, 6.353, 18.615], [9.554, 4.226, 15.415], [0.784, 8.143, 16.898], [4.768, 8.691, 19.948], [7.989, 3.384, 17.18], [0.187, 6.212, 15.248], [6.378, 0.913, 14.467], [6.499, 2.307, 18.352], [6.628, 5.815, 18.345], [10.133, 3.018, 10.862], [0.966, 9.679, 16.71], [5.013, 4.707, 14.272], [5.311, 4.196, 11.189], [2.192, 6.973, 14.274], [4.814, 8.518, 17.056]]}, "notes_on_the_results": {"known_limit": "Where our DFT code holds a lanthanide's 4f shell in the core, it uses pslibrary's PAW files with an added f projector. That projector was set by agreement with VASP, so a repeat in VASP isn't wholly independent. "}, "run_times": ["melt and quench of 2 cells with the learned potential PET-MAD, 64 runs (166 atoms): 2,420 to 5,360 s each on 4 vCPUs (AMD EPYC, Intel Xeon).", "r²SCAN relaxation in our DFT code, 128 runs (166 atoms): 146 to 1,028 s each on 16 vCPUs (AMD EPYC, Intel Xeon).", "HSE06 single point in our DFT code, 4 runs (166 atoms): 544 to 955 s each on 16 vCPUs (AMD EPYC, Intel Xeon)."]}